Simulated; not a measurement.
{"formula": "Ba2Au2Al6Si3", "space_group": "I4mm", "property": "optical response and colour of a metal", "method": {"name": "r²SCAN", "program": "dft", "known_error": "In our tests on 21 metals, its reflectance near 633 nm missed the measured one by 4 percentage points in the median, but by 19 to 28 in copper, TiN and AuAl₂, and in an earlier test by 38 in VN."}, "notes": ["The spectrum is that of independent particles, without local fields or spin–orbit coupling. The free electrons' damping isn't calculated, but taken as 0.1 eV. The transitions between bands are smeared by 0.1 eV, and their lifetimes, which would smooth peaks and dips, are left out.", "A reflectance is a flat surface's at normal incidence, and the colour is that of its mirror reflection in daylight. They and ε are means over polarisations. The film is free-standing and has that mean ε, and the sunlight is AM1.5G. The sphere is far smaller than the wavelength, and a value for a range is a mean over photon energy. The dip is the lowest clear local minimum from 390 to 750 nm, and its place is only rough.", "The lowest plasmon is taken as the first energy at which ε₁ rises through zero with an ε₂ under 2, or under 5 if that zero is sharp. The strongest peak of energy loss can lie far higher. Over 8 eV ε₁ often grazes zero, so the plasmon can be many eV wide, and another zero could have counted. Its energy hasn't been tested against measurement."], "values": {"unscreened_plasma_energy_of_free_electrons_eV": 3.13, "least_unscreened_plasma_energy_over_polarisations_eV": 1.79, "polarisation_of_plasmon_and_onset": "across c", "lowest_plasmon_eV": 13.01, "interband_onset_eV": null, "reflectance_percent": {"450 nm": 56, "550 nm": 53, "633 nm": 52, "650 nm": 52}, "permittivity_at_633_nm": {"ε1": 4.8, "ε2": 23}, "dip_in_reflectance": {"wavelength_nm": 650, "reflectance_percent": 52}, "interband_ε2": {"0.5 eV": 57, "0.75 eV": 49, "1 eV": 32, "1.25 eV": 27, "1.5 eV": 24, "2 eV": 23, "3 eV": 18, "5 eV": 7.4}, "colour_CIELAB": {"L*": 78, "a*": 0, "b*": -2, "C*": 2}, "sunlight_absorbed_by_an_opaque_piece_percent": 42, "daylight_through_a_10_nm_film_percent": 19, "width_of_hyperbolic_range_eV": 0.0, "absorption_of_a_small_sphere_in_water_um2_per_um3": {"400 to 700 nm": 12, "700 to 1350 nm": 5.3}, "mean_interband_ε2_from_800_to_2500_nm": 37}, "structure": {"cell": {"a": 4.419, "c": 27.629}, "sites": [["Ba", "2a", 0, 0, 0], ["Ba", "2a", 0, 0, 0.2986], ["Au", "2a", 0, 0, 0.1455], ["Au", "2a", 0, 0, 0.7498], ["Al", "4b", 0, 0.5, 0.0968], ["Al", "4b", 0, 0.5, 0.1994], ["Al", "4b", 0, 0.5, 0.3992], ["Si", "2a", 0, 0, 0.4482], ["Si", "2a", 0, 0, 0.5444], ["Si", "2a", 0, 0, 0.8495]], "relaxed_in": "r²SCAN", "starting_structure": "a calculated one, made by putting other elements into a structure from the Materials Project or the Crystallography Open Database and relaxing it with the learned potential PET-OMat"}, "ground_state": {"method": "r²SCAN", "program": "dft", "energy_above_hull_meV_per_atom": 33, "magnetic_order": "none"}, "notes_on_the_results": {"notes": ["The free electrons' plasma energy is 3.13 eV (3.6 across c and 1.8 along c). The plasmon is given for light polarised across c, where the crystal conducts best. That polarisation's ε₁ first rises through zero at 1.60 eV, but with an ε₂ of 18 that is too damped to count as a plasmon. The lowest zero that is sharp, or has little loss, is the plasmon at 13.01 eV.", "For light polarised across c, the ε₂ of the transitions between bands is already over 1 at 0.3 eV, the lowest energy that is looked at, so no onset is given. A clear window, in which it stays under 1 just above the plasmon, is looked for only where the plasmon lies under 5 eV.", "At 633 nm, depending on the polarisation, it reflects 50% across c and 57% along c, a contrast of 6 points by the unrounded values.", "The absorption of a small sphere of it in water has no strong, clear peak between 0.5 and 5 eV, but rises to 66 μm² per μm³ by 5 eV. The sphere's plasmon needs ε₁ near −3.5 and a small ε₂.", "From 0.3 eV, the lowest energy that is looked at, to 1.59 eV, ε₁ is negative for one polarisation and positive for another, and that is the widest of several such stretches. But to count as hyperbolic it has to be larger in size than ε₂ in both, and no such range is 0.05 eV wide. Within that stretch it comes nearest at 0.32 eV, where ε is −83 + 150i across c and 24 + 31i along c."]}, "run_times": {"this_property": ["r²SCAN single point with independent-particle optics (13 atoms, 256 k-points, 128-point k-mesh for the optics, 132 bands, k·p interpolation between the k-points): 97 s on 4 vCPUs (AMD EPYC)."]}}